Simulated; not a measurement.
{"material": "an amorphous solid of 28.7% BaO, 27.9% Bi₂O₃, 43.3% SiO₂ by moles", "nominal_atomic_percent": {"Ba": 8.78, "Bi": 17.08, "O": 60.89, "Si": 13.24}, "how_its_cells_were_made": "The learned potential PET-MAD-S 1.6 cooled 6 melts of about 98 atoms (starting temperature 4200 to 4400 K) at 92 to 96 K/ps, with its pressure corrected to DFT's, to 45% of their starting temperature, and then to 300 K in a few ps. VASP, in r²SCAN+rVV10 without spin, then relaxed each glass's atoms and volume at 0 K. Springs kept the hot anions from pairing. So fast a quench leaves more disorder than a real glass has, and the composition may really crystallise or unmix.", "cell": "Number 1 of 6. One cell's values scatter about the glass's.", "atoms_in_the_cell": {"Ba": 9, "Bi": 18, "O": 62, "Si": 13}, "structure": {"method": "A learned potential's quench, last relaxed in r²SCAN+rVV10 by our DFT code.", "cubic_cell_side_angstrom": 12.007, "positions_angstrom": {"Ba": [[8.62, 3.57, 3.93], [3.23, 6.53, 7.26], [0.63, 5.27, 1.7], [0.25, 9.81, 5.89], [7.66, 11.43, 5.12], [4.04, 10.38, 6.69], [3.91, 0.48, 10.74], [6.79, 7.47, 4.97], [6.8, 2.63, 8.55]], "Bi": [[0.7, 5.51, 9.74], [7.44, 10.24, 8.52], [4.33, 2.08, 2.54], [5.29, 7.21, 1.57], [11.06, 0.45, 3.11], [10.2, 0.4, 7.5], [9.46, 10.7, 0.17], [7.98, 6.4, 8.84], [4.61, 10.66, 2.22], [10.86, 6.41, 5.31], [3.54, 4.43, 11.66], [9.21, 6.91, 2.12], [2.52, 8.1, 3.72], [2.16, 8.63, 0.18], [11.67, 1.35, 10.75], [0.28, 3.22, 5.31], [9.26, 4.18, 11.51], [0.8, 10.28, 9.66]], "O": [[3.65, 11.29, 4.06], [4.13, 3.86, 4.64], [9.34, 8.2, 0.25], [2.66, 9.75, 1.81], [4.97, 2.77, 0.39], [3.3, 8.8, 8.73], [7.22, 6.83, 2.35], [1.27, 0.1, 10.91], [11.47, 4.68, 3.96], [5.23, 10.53, 9.21], [2.36, 1.6, 3.36], [3.94, 3.19, 9.84], [2.95, 4.0, 2.27], [11.03, 11.76, 9.37], [9.02, 6.11, 4.51], [5.36, 5.65, 6.12], [8.64, 5.96, 10.74], [2.79, 6.87, 1.1], [8.8, 0.91, 3.09], [10.36, 10.26, 2.08], [3.9, 9.56, 11.27], [1.6, 11.3, 7.76], [5.54, 7.94, 9.96], [6.37, 1.17, 10.78], [11.47, 6.68, 11.41], [9.91, 7.19, 7.26], [6.59, 9.64, 6.74], [10.26, 10.97, 4.51], [4.97, 5.59, 2.84], [0.93, 11.54, 4.15], [4.58, 8.34, 3.6], [7.93, 0.15, 7.77], [7.28, 3.56, 11.19], [9.8, 8.12, 9.67], [10.96, 8.43, 4.0], [2.73, 1.64, 8.26], [0.29, 1.54, 7.15], [7.68, 11.31, 1.19], [2.52, 8.55, 5.76], [10.78, 1.95, 4.67], [1.19, 4.28, 11.3], [5.41, 5.86, 11.74], [3.55, 6.08, 9.99], [8.4, 9.25, 3.74], [4.38, 3.45, 7.24], [10.99, 4.38, 9.29], [11.42, 9.37, 11.25], [6.54, 3.2, 5.72], [9.36, 4.85, 1.5], [10.79, 4.18, 6.59], [3.92, 0.4, 1.3], [9.62, 9.82, 7.58], [6.23, 0.35, 3.12], [2.55, 0.73, 5.86], [8.62, 4.54, 8.09], [11.94, 8.71, 8.22], [10.55, 0.59, 0.3], [6.03, 5.49, 9.15], [7.28, 1.98, 1.27], [9.74, 2.29, 8.34], [2.0, 4.26, 8.18], [2.55, 5.93, 4.12]], "Si": [[5.2, 4.06, 5.9], [7.52, 0.59, 2.13], [9.94, 9.64, 3.56], [1.72, 0.83, 7.27], [10.1, 3.86, 8.04], [10.53, 7.98, 11.17], [10.34, 8.48, 8.15], [4.46, 9.19, 9.77], [6.48, 2.32, 11.88], [3.22, 3.22, 8.39], [5.15, 6.34, 10.2], [2.35, 0.28, 4.26], [3.63, 4.91, 3.46]]}}, "density": {"method": "The volume that VASP's r²SCAN+rVV10 gave after the learned potential's quench.", "known_error": "It was 4% from the measured density (root mean square) in 45 oxide glasses and dense films.", "g_per_cm3": 6.1}, "thermal_conductivity": {"method": "Calculated by the harmonic theory of Allen and Feldman, in r²SCAN+rVV10 without spin, by our plane-wave PAW DFT code. That relaxed the cell's atoms again at its volume, to 0.003 eV/Å, and found its force constants by perturbation theory, at 500 eV and Γ. They were interpolated to 4×4×4 wavevectors, with the long-ranged forces of the Born charges. A mode's diffusivity sums its couplings to the others by the heat flux, and we gave that sum's delta function a Gaussian's standard deviation of 0.92 meV, which is four spacings of the lower half of the modes. The modes have Bose–Einstein statistics, and the structure is frozen at every temperature. Anharmonicity, the long free paths of sound waves, any electrons' heat and a film's interfaces are left out.", "known_error": "It usually reads low, and it failed its check on films. For about 55 bulk oxide glasses at room temperature, it gave a median 0.8 of the measured value, and 0.65 to 1.1 for eight in ten. About a quarter of those were measured as diffusivities, which we multiplied by our own heat capacities. For 19 oxide and nitride films the median was 0.8 too, but that range was 0.5 to 1.6, and it predicted the changes between one laboratory's films no better than assuming none. In–Zn and In–Ga–Zn oxides read 0.45 to 0.75, and no oxide of Hf or Zr could be checked. Other temperatures are nearly unchecked, and the cold values can be much lower still, as Si₃N₄'s was at 100 K.", "at_300_k_w_per_m_k": 0.431, "along_x_y_and_z_at_300_k_w_per_m_k": [0.384, 0.453, 0.456], "by_temperature_w_per_m_k": {"100 K": 0.269, "150 K": 0.335, "200 K": 0.378, "250 K": 0.409, "300 K": 0.431, "400 K": 0.459, "500 K": 0.476, "600 K": 0.487}}, "dielectric_response": {"method": "Perturbation theory in r²SCAN+rVV10 by our DFT code, on a shifted 2×2×2 mesh, with the ions' part from the harmonic modes at Γ. One soft mode can dominate that part in a cell.", "known_error": "These weren't themselves checked against measurements. In 356 oxide cells both constants were a median 2% above those of a method in VASP, whose static constant erred by about 25% against measured oxides. That one was 1.6 to 1.8 times too high for five of nine films with much La or Zr, and only 0.4 to 0.6 of the four highest measured constants, those of Nb₂O₅, SrTa₂O₆, LaLuO₃ and a bismuth borate.", "electronic_dielectric_constant": 3.72, "static_dielectric_constant": 15.2, "mean_born_charges_e": {"Ba": 2.78, "Bi": 3.64, "O": -2.15, "Si": 3.3}}, "run_times": ["r²SCAN+rVV10 relaxation, perturbation theory with a field and Allen–Feldman sums in our DFT code (102 atoms): 741 s on 16 vCPUs (AMD EPYC)."]}